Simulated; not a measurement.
{"formula": "BaFe4O7", "space_group": "P6_3/m", "property": "surface energy and band edges", "of": {"face": "(1 0 -1 1)", "termination": "O, with O at 0.12 Å and Fe at 0.22 Å beneath it as cut"}, "method": {"name": "r²SCAN+U (U = 2.5 eV on Fe) on a slab, with HSE06 for the band edges that are marked so", "program": "dft", "known_error": "Magnets with a gap are untested, and on ten faces of other crystals ionisation energies were on average 0.8 eV too low in r²SCAN and 0.4 eV off in HSE06, and up to 1.7 and 1.1 too low. No slab in those tests had a U."}, "notes": ["The slab was started in the crystal's magnetic order, and no other was tried at the face.", "The band edges are the crystal's own, and leave out the face's states in the gap.", "The moments are sizes, for each element's outermost atoms, however deep those lie. Each is within a sphere whose radius is about 0.4 of its atom's shortest bond, so a change in that bond at the face changes the value by that alone.", "The cut breaks 10.7 Fe–O (1.87 to 2.06 Å) and 5.3 Ba–O (2.85 to 2.98 Å) bonds per nm², for the two new faces together.", "With a U, the d or f electrons at a face may have several states, and no other was sought.", "The slab is bare and stoichiometric. A learned potential (PET-OMat) chose its cut and starting positions, from which r²SCAN+U relaxed it, with its middle held. A reconstruction may have been missed.", "The remaining notes are on the crystal's structure and ground state.", "In our tests on oxides, the gap in r²SCAN with a U missed measured ones by 0.5 eV on average, and was about as often too wide as too narrow.", "r²SCAN+U can choose the wrong magnetic order, or give one to a crystal that really has none."], "structure": {"cell": {"a": 5.163, "c": 13.835}, "sites": [["Ba", "2c", "1/3", "2/3", 0.25], ["Fe", "4e", 0, 0, 0.1156], ["Fe", "4f", "1/3", "2/3", 0.5083], ["O", "2a", 0, 0, 0.25], ["O", "12i", 0.0093, 0.3556, 0.0818]], "relaxed_in": "r²SCAN+U (U = 2.5 eV on Fe)", "starting_structure": "a measured one from the Crystallography Open Database", "slab": {"atoms": 120, "thickness_A": 21.3, "surface_cell": {"a": 5.16, "b": 14.77, "gamma": 79.9}}}, "values": {"surface_energy_J_per_m2": 1.11, "ionisation_energy_eV": 5.41, "electron_affinity_eV": 3.08, "ionisation_energy_hse06_eV": 6.04, "electron_affinity_hse06_eV": 2.75, "gap_at_face_eV": 1.78, "empty_surface_states_below_conduction_bottom_eV": 0.54, "tensile_surface_stress_averaged_over_directions_N_per_m": 0.5, "outer_atoms_move_out_from_slab_middle_A": {"O": -0.03}, "moment_within_spheres_of_topmost_atoms_μB": {"Fe": 3.51}, "their_moment_within_spheres_in_the_crystal_μB": {"Fe": 3.66}}, "ground_state": {"method": "r²SCAN+U", "program": "dft", "energy_above_hull_meV_per_atom": 0, "magnetic_order": "antiferromagnetic"}, "notes_on_the_results": {"notes": ["Another cut of this face gives 1.22 J/m²."]}, "run_times": {"this_property": ["The learned potential PET-OMat, first guess at the structure, which DFT may not use (24 atoms): 7 s on 4 vCPUs (AMD EPYC).", "The learned potential PET-OMat, screening and relaxations of candidate slabs, 5 runs: from 64 s (at most 96 atoms, 1 face) to 6.5 min (at most 200 atoms, 6 faces) on 16 vCPUs, summing to 15 min.", "r²SCAN+U relaxation in a fixed cell, 8 runs (spin-polarised, cell with vacuum): from 16 s (24 atoms, 16 k-points, 5 steps) to 4.6 min (120 atoms, 8 k-points, 6 steps) on 16 vCPUs (AMD EPYC), summing to 20 min.", "r²SCAN+U single point, 13 runs (spin-polarised): from 13 s (24 atoms, 48 k-points) to 5.6 min (120 atoms, 8 k-points, cell with vacuum) on 16 vCPUs, summing to 18 min.", "r²SCAN+U single point, 3 runs (24 atoms, spin-polarised): from 18 s (32 k-points) to 25 s (16 k-points, cell with vacuum) on 4 vCPUs (AMD EPYC), summing to 66 s.", "r²SCAN+U single point with band energies, 4 runs (spin-polarised, cell with vacuum): from 59 s (48 atoms, 16 k-points, bands at 14 k-points) to 6.8 min (120 atoms, 8 k-points, bands at 22 k-points) on 16 vCPUs (AMD EPYC), summing to 19 min.", "r²SCAN+U single point with band energies (24 atoms, 32 k-points, bands at 1 k-point, spin-polarised): 15 s on 4 vCPUs (AMD EPYC).", "HSE06 single point with band energies (24 atoms, 32 k-points, bands at 2 k-points, spin-polarised): 76 s on 16 vCPUs (AMD EPYC).", "HSE06 single point, 4 runs (spin-polarised, cell with vacuum): from 45 s (24 atoms, 9 k-points) to 4.3 min (72 atoms, 3 k-points) on 16 vCPUs (AMD EPYC), summing to 13 min.", "Together these used 23 vCPU-hours.", "These runs were for 4 cuts of its faces together."]}}